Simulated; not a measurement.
{"formula": "MoP5O15", "space_group": "P2_1/m", "property": "effective masses", "method": {"name": "r²SCAN+U+rVV10 without spin–orbit coupling or phonons, as the bare bands' conductivity masses, averaged over each edge's carriers at 300 K", "program": "The DFT code and BoltzTraP2 26.3.1"}, "notes": ["The layers lie in the ab plane.", "A carrier's mass is the harmonic mean over directions.", "The distance to the next band is the least at one k-point, among the states within 0.1 eV of the edge.", "A density-of-states mass is that of one band with both spins which would hold as many carriers.", "The moments are held in their order, which a real crystal may have lost at 300 K. Another order, even of nearly the same energy, can halve or double a heavy mass.", "Values are capped at 50 mₑ. A heavier mass is only rough, and the interpolation's noise can make it far too light.", "These masses can depend strongly on the U, and with the same U two codes differed by a quarter in one of our tests. Real carriers in such a crystal may hop as small polarons, which are left out.", "Coordinates of k are in the reciprocal axes of the conventional cell.", "The remaining notes are on the crystal's structure and ground state.", "r²SCAN+U+rVV10 can choose the wrong magnetic order, or give one to a crystal that really has none."], "caution": "Some of these results are doubtful; see the notes after them.", "structure": {"cell": {"a": 5.188, "b": 13.663, "c": 8.725, "beta": 104.61}, "sites": [["Mo", "2a", 0, 0, 0], ["P", "2e", 0.0311, 0.25, 0.4834], ["P", "4f", 0.1552, 0.0743, 0.6747], ["P", "4f", 0.502, 0.1421, 0.9805], ["O", "2e", 0.3089, 0.25, 0.4609], ["O", "2e", 0.4526, 0.25, 0.0311], ["O", "2e", 0.8487, 0.25, 0.3198], ["O", "4f", 0.0148, 0.5302, 0.2224], ["O", "4f", 0.0281, 0.6617, 0.4134], ["O", "4f", 0.201, 0.6259, 0.9867], ["O", "4f", 0.28, 0.012, 0.5803], ["O", "4f", 0.3581, 0.0753, 0.0667], ["O", "4f", 0.3806, 0.1411, 0.7974]], "relaxed_in": "r²SCAN+U+rVV10 (U = 2.7 eV on Mo)", "starting_structure": "a calculated one from the Alexandria database"}, "values": {"electron_mass_mₑ": "over 50", "electron_masses_by_direction_mₑ": {"at 3° from a": "over 50", "at 3° from the normal to the ab plane": "over 50", "along b": "over 50"}, "electron_mass_within_layers_mₑ": "over 50", "electron_density_of_states_mass_mₑ": 21, "effective_density_of_conduction_states_at_300_K_per_cm3": 2.4e+21, "conduction_bottom_at": "zone-boundary point k = (0, 0, 0.5)", "distance_to_the_next_conduction_band_of_its_spin_eV": 0.0, "distance_to_the_conduction_bottom_of_the_other_spin_eV": 1.51, "hole_mass_mₑ": 12, "hole_masses_by_direction_mₑ": {"at 11° from c": 6.1, "at 11° from the normal to the bc plane": 12, "along b": "over 50"}, "hole_mass_within_layers_mₑ": 21, "hole_density_of_states_mass_mₑ": 7.2, "effective_density_of_valence_states_at_300_K_per_cm3": 4.8e+20, "valence_top_at": "zone-boundary point k = (0.5, 0.5, 0)", "distance_to_the_next_valence_band_of_its_spin_eV": 0.19, "distance_to_the_valence_top_of_the_other_spin_eV": 0.0}, "ground_state": {"method": "r²SCAN+U+rVV10", "program": "dft", "energy_above_hull_meV_per_atom": 112, "magnetic_order": "ferrimagnetic", "kind_of_order_is_decided_in_this_method": false}, "notes_on_the_results": {"notes": ["Electrons, whose edge lies at the zone-boundary point k = (0, 0, 0.5): 290 mₑ at 3° from a, 2100 at 3° from the normal to the ab plane and 2700 along b, with a harmonic mean of 690. Within the layers the mass runs from 290 mₑ along a to 2700 along b, with a harmonic mean of 520. Their density-of-states mass, that of one band with both spins which would hold as many carriers as all their valleys do, is 21.0 mₑ. At the edge's own wavevector, the next band of its spin lies 0.01 eV higher. Among the states within 0.1 eV of the edge, that vertical distance falls to zero. The other spin's edge lies about 1.51 eV higher.", "Holes, whose edge lies at the zone-boundary point k = (0.5, 0.5, 0): 6.08 mₑ at 11° from c, 12.5 at 11° from the normal to the bc plane and 24000 along b, with a harmonic mean of 12.3. Within the layers the mass runs from 10.5 mₑ along a to 24000 along b, with a harmonic mean of 21.0, or 17.3 with the heavier counted as 50. Their density-of-states mass, that of one band with both spins which would hold as many carriers as all their valleys do, is 7.20 mₑ. At the edge's own wavevector, the next band of its spin lies 0.26 eV lower. Among the states within 0.1 eV of the edge, that vertical distance falls to about 0.19 eV. The other spin's edge lies at about the same level.", "HSE06 puts the conduction bottom at zone-boundary point k = (0.5, 0, 0), so the electrons' masses may differ from these.", "HSE06 puts the valence top at zone-boundary point k = (0.5, 0, 0), so the holes' masses may differ from these.", "The gap of these bands, 0.42 eV, is well under HSE06's, 1.03, but HSE06 can overstate the gaps of such compounds, so either may be the nearer.", "The real crystal may be a metal, without these band edges.", "The remaining notes are on the crystal's structure and ground state.", "The magnetic order is undecided, since the lowest states are too close to rank with confidence.", "The gap in r²SCAN+U+rVV10 may be too narrow, but a U on Mo or W can also open a gap in a crystal that is really a metal."], "on_the_method": {"known_error": "We have no test on magnets or on bands as narrow as its electrons' and holes', whose masses depend strongly on the functional and the U, and whose real carriers often hop as small polarons."}}, "run_times": {"this_property": ["r²SCAN+U+rVV10 single point with band energies, 5 runs (42 atoms, 80 k-points, spin-polarised): from 42 s (bands at 1 k-point) to 3.3 min (bands at 320 k-points) on 16 vCPUs, summing to 10 min.", "BoltzTraP2, band interpolation and Boltzmann transport (42 atoms, 10 bands, 180 irreducible k-points): 4 s on 4 vCPUs (Intel Xeon).", "Together these used 2.7 vCPU-hours."]}}